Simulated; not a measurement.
{"film": "amorphous InGaZnO₄ (cooled at 270 K/ps)", "defect": "one added H", "method": "Plane-wave PAW DFT in VASP 6.6.1, with the potentials In_d, Ga_d_GW, Zn, O and H, at 450 eV, in a periodic amorphous cell of about 72 metal atoms, made self-consistent at the one k-point (¼, ¼, ¼). Each run begins with a rough one in PBEsol, which in a charged cell gives a BRMIX warning, as it starts from neutral atoms. Every run is a single point at a structure that r²SCAN relaxed in our DFT code, in a cell that a learned potential had quenched. A defect's structure is a minimum from a search about one site. It needn't be the lowest there, nor its charge the stable one. The cell has one defect for about 100 O, and a uniform background cancels any charge. Its O are matched to the perfect film's by the least movement, which also names any vacant site, and a distance from the defect is from the nearest of that site and its H. r²SCAN and LAK are meta-GGAs, and HSE06 is a screened hybrid. A shift is a core electron's binding energy, as XPS sees it, less its element's mean in the perfect cell. An initial-state shift has no hole, and is that of the depth of r²SCAN's 1s level, for the metals too. A shift with the hole comes from the cost in total energy of taking an electron from one atom's O 1s, In 3d, Ga 2p or Zn 2p shell and out of the cell, while the valence electrons relax, without spin, and the atoms and the other core electrons are held. That cost less the 1s level's depth is set against its mean over eight O, or two atoms of that metal, drawn at random from the perfect cell, and the difference is added to the initial-state shift. A defect's cell is aligned with the perfect one on the levels of the half of the atoms that lie furthest from the defect. The atoms described are any hydroxyl's O, the nearest metal to any H on metal and, where electrons are trapped, the nearby metal or pair of metals whose spheres gain most s electrons in r²SCAN. Beside an H, those must also match the metals that hold the electrons in our DFT code. If that leaves no O or no metal, the most changed one is added, which is that within 4 Å whose 1s level the defect moves most, up or down. In, Ga and Zn count as bonded to O within 2.65, 2.35 and 2.5 Å, and to H within 2.45, 2.2 and 2.25, and H to O within 1.3.", "film's_making": "The film is modelled by 8 cubic, periodic and stoichiometric cells of 168 atoms, with no surface and no hydrogen of their own. A learned potential cooled each from a melt, at 270 K/ps from 1,900 to 700 K, at no pressure. r²SCAN relaxed the cells to zero pressure, though a cube keeps a shear stress of about 1 GPa, and aged them: it put a vacancy (neutral, and +2) or a proton at each O, or a hydride beside each metal atom, relaxed, undid that and relaxed again, and kept any form that was over 0.04 eV lower with no O–O or metal–metal bond. A wider search can still find lower ones. A sputtered or ALD film isn't made so, and its structure may differ.", "known_errors": "An initial-state shift can have the wrong sign beside a defect: in our first 450 or so defects, r²SCAN's hole added 0.4 to 1.0 eV at a hydroxyl, and took 0.3 to 1.0 eV from a metal with trapped electrons, 0.2 ± 0.1 from a hydride's metal and 0.1 ± 0.2 from an O beside a vacancy. Beside a charged defect that was alone, with no free carriers, the shifts would be roughly 0.2 eV higher for each positive charge and lower for each negative one, which can be 100% of them, and that isn't added. The few drawn atoms leave the zero of the shifts with a hole unsure by about 0.04 eV, or 8% of a shift of 0.5 eV. In five defects' cells, a cutoff of 600 eV or four k-points moved r²SCAN's shifts by at most 0.01 eV, or 2% of their mean size. Between gases, such shifts were within about 5% of those of PySCF with all electrons, though each metal had only two or three gases. No larger cell was tried, and no second code has repeated a film.", "lab_check": "Against hydroxyls' measured O 1s shifts in eight crystalline hydroxides and oxyhydroxides, r²SCAN's were 14% (0.16 eV) off on average, mostly too small, which passes our bar of 25%. LAK's and HSE06's were 12% off. In amorphous InGaZnO₄, ZnGa₂O₄ and ZnAl₂O₄, seven separations of O 1s from a metal's line, less the same in that metal's own oxide, were 92% (0.23 eV) off in r²SCAN, which misses that bar, though the sources themselves scatter by 0.1 to 0.3 eV. The shifts of metal–metal bonds in GaSe and InSe had the right sign and were 33% too small, but are too few for a test. No shift at a vacancy or a hydride was checked.", "series": "XPS shifts: added H atoms in amorphous InGaZnO₄ (cooled at 270 K/ps)", "cell": {"name": "cell 7, site 145", "atoms_with_no_defect": "In24 Ga24 Zn24 O96", "side_Å": 12.9, "film's_density_g/cm³": 5.75}, "charge": "−1", "hydrogen_is": "H on metal", "atoms_within_4_Å_of_the_defect_or_described_below,_by_their_numbers_in_this_cell,_xyz_in_Å": "H 168: 0.00 0.00 0.00; Zn 63: -0.60 0.20 -1.61; In 6: -0.75 -0.48 1.65; O 103: 1.31 1.10 -1.77; Zn 59: 1.37 1.77 1.26; O 74: 1.63 -1.70 -1.10; O 145: -2.36 -1.19 0.40; Ga 44: 2.58 -0.09 -0.96; O 98: -1.93 1.39 1.44; O 166: -2.11 1.56 -1.21; O 138: 0.87 -1.95 1.95; O 151: 0.70 0.70 2.72; O 115: 0.36 2.93 0.10; O 72: 2.82 0.49 0.77; Ga 35: -1.43 2.63 0.21; O 158: -1.34 -1.53 -2.23; Ga 31: 1.20 -2.78 0.31; Ga 26: -1.82 -2.52 -0.74; O 120: -0.45 -3.53 -0.04; Zn 65: 2.42 -0.36 2.72; In 9: -3.61 0.56 0.24; Ga 45: 1.12 3.07 -1.77; O 110: -0.98 1.03 -3.58; O 124: -1.97 -0.58 3.35; Zn 70: 1.06 0.89 -3.74", "about_this_form": ["This form came from a search for H on metal, which usually isn't the lowest at this charge: in r²SCAN a hydroxyl beside a metal–metal bond is often lower."], "atoms": [{"line": "O 1s of atom 145", "is": "the most changed O within 4 Å", "neighbours_(and_how_many_O_each_metal_has)": "Ga at 1.83 Å (4 O), In at 2.15 Å (6 O), In at 2.16 Å (5 O)", "from_the_defect_Å": 2.68, "in_the_perfect_film": "Ga at 1.88 Å (4 O), In at 2.08 Å (5 O), Zn at 2.28 Å (5 O), In at 2.36 Å (6 O)", "moved_from_there_Å": 0.72, "initial-state_shift_in_r²SCAN_eV": -0.5, "of_which_the_change_from_the_perfect_film_eV": -0.87, "shift_with_the_hole_eV": {"r²SCAN": -0.5, "LAK": -0.47, "HSE06": -0.49}}, {"line": "Zn 2p of atom 63", "is": "the nearest metal to an H on metal", "neighbours": "O at 1.98, 2.07, 2.12 and 2.17 Å; H at 1.73 Å; nearest metal Zn at 2.78 Å", "from_the_defect_Å": 1.73, "in_the_perfect_film": "O at 1.97, 2.06, 2.08, 2.11 and 2.28 Å; nearest metal Zn at 2.77 Å", "moved_from_there_Å": 0.24, "initial-state_shift_in_r²SCAN_eV": 0.43, "of_which_the_change_from_the_perfect_film_eV": 0.02, "shift_with_the_hole_eV": {"r²SCAN": 0.19, "LAK": 0.25, "HSE06": 0.17}}], "other_atoms_within_4_Å": {"columns": "the atom (and its neighbours), its distance from the defect in Å, its initial-state shift in r²SCAN, and the change in that from the perfect film, in eV", "rows": ["In 6 (5 O and 1 H, was 5 O) 1.87 -0.44 -0.48", "O 103 (Ga2Zn2) 2.46 0.17 -0.34", "Zn 59 (4 O) 2.57 -0.23 -0.16", "O 74 (Ga2Zn) 2.60 0.01 -0.25", "Ga 44 (4 O) 2.75 -0.14 -0.15", "O 98 (In3Ga) 2.78 -0.15 -0.22", "O 166 (InGa2Zn) 2.89 0.47 -0.13", "O 138 (In2GaZn) 2.89 0.38 -0.25", "O 151 (InZn3) 2.90 -0.47 -0.42", "O 115 (InGa2Zn) 2.96 0.25 -0.04", "O 72 (GaZn3) 2.97 -0.19 -0.13", "Ga 35 (4 O) 3.00 0.01 -0.08", "O 158 (Ga2Zn) 3.02 0.09 0.02", "Ga 31 (4 O) 3.04 0.00 -0.09", "Ga 26 (4 O) 3.20 -0.03 -0.26", "O 120 (Ga2Zn) 3.56 0.18 -0.08", "Zn 65 (6 O) 3.65 -0.25 -0.07", "In 9 (6 O) 3.66 0.04 -0.30", "Ga 45 (5 O) 3.72 -0.05 0.01", "O 110 (InGaZn2) 3.85 -0.30 -0.03", "O 124 (In2Ga) 3.93 -0.39 -0.21", "Zn 70 (5 O, was 6 O) 3.98 -0.16 -0.12"]}, "initial-state_shifts_in_r²SCAN_of_the_cell's_96_O": {"mean_change_from_the_perfect_film_of_the_13_within_4_Å_eV": -0.23, "greatest_eV": {"here": 0.66, "at_the_same_sites_in_the_perfect_film": 0.7}, "number_over_+0.8_eV": {"here": 0, "at_the_same_sites_in_the_perfect_film": 0}}, "rough_addition_to_the_shifts_beside_the_defect_if_it_were_alone,_with_no_background_or_free_carriers,_as_a_point_charge_in_the_film's_calculated_static_permittivity_eV": -0.21, "mean_seconds_for_one_hole_on_16_vCPUs,_with_the_last_two_starting_from_r²SCAN's_orbitals": {"the start in PBEsol": 262, "r²SCAN": 480, "LAK": 474, "HSE06": 2470}, "run_times": ["r²SCAN ground state, with core levels and field gradients, in VASP, 2 runs (168 to 169 atoms): 680 to 868 s each on 16 vCPUs (AMD EPYC, Intel Xeon).", "single points with a core hole in r²SCAN, then LAK, then HSE06, in VASP, 2 runs (169 atoms): 2,835 to 4,539 s each on 16 vCPUs (AMD EPYC, Intel Xeon).", "LAK ground state, with core levels and field gradients, in VASP (169 atoms): 880 s on 16 vCPUs (AMD EPYC).", "HSE06 ground state, with core levels and field gradients, in VASP (169 atoms): 2,625 s on 16 vCPUs (AMD EPYC)."]}